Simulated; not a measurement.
{"conductor": "NiAl (CsCl type)", "space_group": "Pm-3m (221)", "shape": "a free-standing (100) film with both faces ending in Al", "atoms_in_the_bare_cut's_repeat": "Al5Ni4", "cover_on_the_upper_face": "H", "nominal_thickness_nm_at_r²SCAN's_lattice": 1.29, "series": ["The (100) films of NiAl (CsCl type) with both faces ending in Al, with H on the upper face", "Covers on the 1.29 nm (100) film of NiAl (CsCl type) with both faces ending in Al"], "about": "The ballistic conductance counts the channels that are open along the current, with the atoms at rest. It's the most that this perfect periodic structure could pass, with ideal contacts, and isn't a resistivity: a real line conducts far less once it's longer than a mean free path, and roughness can scatter its surface's states most.", "method": "Plane-wave PAW DFT in VASP, in r²SCAN, PBEsol and RPBE, at 450 eV, with the datasets H, Al and Ni, about 13 Å of vacuum and no dipole correction. The structure is r²SCAN's, and in PBEsol and RPBE it's scaled evenly to that method's own bulk volume, without being relaxed again. The self-consistent run, which gives the work function, has a Gaussian smearing of 0.06 eV, and k-points that span 60 Å or more. In its fixed potential we took the bands and their slopes at 670 k-points in r²SCAN, on a mesh that is 3 times as fine near the Fermi level. Our own script then continued each level linearly across its cell of that mesh, found the chemical potential at 300 K, and averaged the number of open channels over the electrons' energies. The bulk's values are calculated likewise, along the same direction. The nominal thickness is that of a layer that holds the conductor's atoms at the bulk's mean volume for an atom. The adsorption energy is over the bare film and half of a molecule of H2, at 0 K and with no zero-point energy, so a negative one binds. 1 fΩ m² is 10⁻¹⁵ Ω m², and one quantum is 77.5 µS.", "structure_found_by": "It's a flat cut through the crystal. It keeps r²SCAN's bulk lattice along its plane, in the shortest repeat. PBEsol relaxed all its atoms, both as cut and from a shaken start with no symmetry. The shaken one ended no lower, to within 5 meV, so r²SCAN then relaxed the other. Longer repeats and other packings weren't searched, so it needn't be the lowest form, and a real film might reconstruct or break up. One H atom in each 2 of those repeats was then set on the upper face at 6 places in turn, and the whole film was shaken and relaxed in PBEsol. Those ended up to 0.84 eV apart, and r²SCAN relaxed the lowest, in any symmetry that it nearly had and that cost it no energy. It did the same for the next that was over 0.02 eV higher, and this is the lower of the two. Other coverages, other orders and starts beneath the face weren't tried. The cover has one atom in every 2 repeats of the bare film, or 6.1 per nm². It's perfectly ordered, so it changes the bands but scatters nothing. Its atoms lie 4.0 Å apart, in rows that are 4.0 Å apart and run at 45° to [010] and 0° to [011]. r²SCAN's relaxation has 0.1 eV of smearing, and k-points that span 40 Å or more. With those it also tried a start with parallel moments and one with mixed signs. No moment of 0.1 μB stayed that lowers the cell by 3 meV, so the final runs start with no spin.", "tests": "Our sums gave free electrons' exact conductance within 1% in one, two and three dimensions, but they can miscount at a node or a small gap, usually upwards, unless the mesh there is very fine. Several metals' bulk conductances are within about 1% of those that a second code, our DFT code, gave by another method, and CoSi's and CuAl2's within 3%. A finer mesh moved most tested bulks' by at most about 1%. In seven films, of Cu, Ru, Mo, NiAl, MoP, CoSi and NbAs, a cutoff of 600 eV, 5 Å more vacuum, denser k-points or a finer mesh for the bands moved r²SCAN's conductance by at most 1.1%, its excess energy by 0.4% and its work function by 0.03 eV (0.7%). ", "lab_check": "The conductance hasn't been checked against measurements. The work functions missed our check, on 24 clean faces of ten elements, in films of 1.5 nm or more, against Derry, Kern and Worth's recommended values (as arXiv:1902.07811 quotes them). On average r²SCAN's were 0.28 eV (5.9%) off, PBEsol's 0.20 eV (4.2%) and RPBE's 0.41 eV (8.7%), mostly too low, where our mark was 5%. Their changes between faces were 38 to 43% off, against a mark of 35%, though about 89% had the right sign.", "results": {"r²SCAN": {"ballistic_conductance_along": {"[010]": {"in_quanta_of_2e2_over_h_per_nm_of_width": 13.9, "per_area_of_the_cross_section_per_fOhm_m2": 0.834, "the_bulk's_per_fOhm_m2": 0.988, "over_the_bulk's": 0.845, "over_the_bare_film's": 0.901, "quanta_with_the_chemical_potential_shifted_by_eV": {"-0.2": 14.7, "-0.1": 14.0, "+0.1": 13.9, "+0.2": 13.9}, "conductivity_over_the_bulk's_if_all_states_had_one_lifetime": 0.756}, "[011]": {"in_quanta_of_2e2_over_h_per_nm_of_width": 14.6, "per_area_of_the_cross_section_per_fOhm_m2": 0.878, "the_bulk's_per_fOhm_m2": 1.03, "over_the_bulk's": 0.854, "over_the_bare_film's": 0.93, "quanta_with_the_chemical_potential_shifted_by_eV": {"-0.2": 15.7, "-0.1": 14.8, "+0.1": 14.6, "+0.2": 14.4}, "conductivity_over_the_bulk's_if_all_states_had_one_lifetime": 0.756}}, "density_of_states_at_the_chemical_potential_per_eV_and_atom_of_the_conductor": 0.495, "the_bulk's_density_of_states": 0.391, "mean_of_the_two_faces'_work_functions_eV": 4.42, "adsorption_energy_eV_per_atom": -0.39}, "PBEsol": {"lengths_scaled_by": 1.0003, "ballistic_conductance_along": {"[010]": {"in_quanta_of_2e2_over_h_per_nm_of_width": 13.9, "per_area_of_the_cross_section_per_fOhm_m2": 0.836, "the_bulk's_per_fOhm_m2": 0.995, "over_the_bulk's": 0.841, "over_the_bare_film's": 0.874, "quanta_with_the_chemical_potential_shifted_by_eV": {"-0.2": 14.5, "-0.1": 13.9, "+0.1": 14.1, "+0.2": 14.0}, "conductivity_over_the_bulk's_if_all_states_had_one_lifetime": 0.746}, "[011]": {"in_quanta_of_2e2_over_h_per_nm_of_width": 14.7, "per_area_of_the_cross_section_per_fOhm_m2": 0.882, "the_bulk's_per_fOhm_m2": 1.03, "over_the_bulk's": 0.855, "over_the_bare_film's": 0.911, "quanta_with_the_chemical_potential_shifted_by_eV": {"-0.2": 15.5, "-0.1": 14.8, "+0.1": 14.8, "+0.2": 14.7}, "conductivity_over_the_bulk's_if_all_states_had_one_lifetime": 0.746}}, "density_of_states_at_the_chemical_potential_per_eV_and_atom_of_the_conductor": 0.539, "the_bulk's_density_of_states": 0.401, "mean_of_the_two_faces'_work_functions_eV": 4.43, "adsorption_energy_eV_per_atom": -0.36}, "RPBE": {"lengths_scaled_by": 1.0186, "ballistic_conductance_along": {"[010]": {"in_quanta_of_2e2_over_h_per_nm_of_width": 14.0, "per_area_of_the_cross_section_per_fOhm_m2": 0.828, "the_bulk's_per_fOhm_m2": 0.966, "over_the_bulk's": 0.857, "over_the_bare_film's": 0.868, "quanta_with_the_chemical_potential_shifted_by_eV": {"-0.2": 14.3, "-0.1": 13.8, "+0.1": 14.1, "+0.2": 14.0}, "conductivity_over_the_bulk's_if_all_states_had_one_lifetime": 0.753}, "[011]": {"in_quanta_of_2e2_over_h_per_nm_of_width": 14.7, "per_area_of_the_cross_section_per_fOhm_m2": 0.869, "the_bulk's_per_fOhm_m2": 0.997, "over_the_bulk's": 0.872, "over_the_bare_film's": 0.904, "quanta_with_the_chemical_potential_shifted_by_eV": {"-0.2": 15.3, "-0.1": 14.7, "+0.1": 14.8, "+0.2": 14.5}, "conductivity_over_the_bulk's_if_all_states_had_one_lifetime": 0.753}}, "density_of_states_at_the_chemical_potential_per_eV_and_atom_of_the_conductor": 0.586, "the_bulk's_density_of_states": 0.425, "mean_of_the_two_faces'_work_functions_eV": 4.33, "adsorption_energy_eV_per_atom": -0.29}}, "agreement_on_the_conductance_per_area": {"[010]": {"range_across_methods_as_percent_of_their_mean": 1, "it_is": "below the bulk's in every method"}, "[011]": {"range_across_methods_as_percent_of_their_mean": 1, "it_is": "below the bulk's in every method"}}, "inside_the_film": {"about": "In r²SCAN. The shares of the conductance along [010] weigh each state by its projections on the atoms' spheres, which favour d orbitals.", "layers": 9, "spacings_of_the_top_layers_in_the_bulk_and_here_A": [[1.431, 1.349], [1.431, 1.479], [1.431, 1.423]], "the_cover": {"atoms_per_nm2": 6.1, "height_over_the_conductor's_highest_atom_A": 1.6, "bonds_within_1.25_times_its_shortest_A": {"Al": [1.6]}, "percent_of_the_conductance": 0.2}, "percent_of_the_conductance_by_layer_from_the_top": [["Al2", 2.8], ["Ni2", 23.5], ["Al2", 2.2], ["Ni2", 24.7], ["Al2", 2.1], ["Ni2", 19.1], ["Al2", 1.8], ["Ni2", 20.6], ["Al2", 3.1]]}, "structure_in_r²SCAN": {"repeat_A": [[2.8616, 2.8616, 0.0], [-2.8616, 2.8616, 0.0]], "currents'_directions": {"[010]": [1.0, 0.0, 0.0], "[011]": [0.707, 0.707, 0.0]}, "atoms_A": [["Al", 1.401, 1.414, 7.495], ["Ni", 2.832, 2.845, 8.809], ["Al", 1.401, 1.414, 10.307], ["Ni", 2.832, 2.845, 11.747], ["Al", 1.401, 1.414, 13.181], ["Ni", 2.832, 2.845, 14.617], ["Al", 1.401, 1.414, 16.067], ["Ni", 2.832, 2.845, 17.52], ["Al", 1.401, 1.414, 18.992], ["Al", 1.401, 4.276, 7.495], ["Ni", 2.832, 5.706, 8.809], ["Al", 1.401, 4.276, 10.309], ["Ni", 2.832, 5.706, 11.747], ["Al", 1.401, 4.276, 13.178], ["Ni", 2.832, 5.706, 14.617], ["Al", 1.401, 4.276, 16.015], ["Ni", 2.832, 5.706, 17.52], ["Al", 1.401, 4.276, 18.745], ["H", 1.401, 1.414, 20.594]]}, "run_times": ["r²SCAN relaxation of a bulk crystal, in VASP, 4 runs (1 to 2 atoms): 11 to 28 s each on 16 vCPUs (AMD EPYC).", "r²SCAN bands of a bulk crystal, in VASP (2 atoms): 209 s on 16 vCPUs (AMD EPYC).", "PBEsol relaxation of a bulk crystal, in VASP, 4 runs (1 to 2 atoms): 6 to 8 s each on 16 vCPUs (AMD EPYC).", "PBEsol bands of a bulk crystal, in VASP (2 atoms): 84 s on 16 vCPUs (AMD EPYC).", "RPBE relaxation of a bulk crystal, in VASP, 4 runs (1 to 2 atoms): 6 to 10 s each on 16 vCPUs (AMD EPYC).", "RPBE bands of a bulk crystal, in VASP (2 atoms): 85 s on 16 vCPUs (AMD EPYC).", "PBEsol relaxation of a film, in VASP, 10 runs (9 to 19 atoms): 59 to 2,615 s each on 16 vCPUs (AMD EPYC).", "r²SCAN relaxation of a film, in VASP, 3 runs (9 to 19 atoms): 147 to 808 s each on 16 vCPUs (AMD EPYC).", "r²SCAN single point of a film, in VASP, 7 runs (9 to 19 atoms): 156 to 2,238 s each on 16 vCPUs (AMD EPYC, Intel Xeon).", "r²SCAN bands of a film, in VASP, 2 runs (9 to 19 atoms): 1,836 to 5,265 s each on 16 vCPUs (AMD EPYC).", "r²SCAN single point of a bulk crystal, in VASP, 2 runs (1 to 2 atoms): 20 to 59 s each on 16 vCPUs (AMD EPYC).", "PBEsol bands of a film, in VASP, 2 runs (9 to 19 atoms): 1,151 to 2,820 s each on 16 vCPUs (AMD EPYC).", "PBEsol single point of a bulk crystal, in VASP, 2 runs (1 to 2 atoms): 5 to 14 s each on 16 vCPUs (AMD EPYC).", "RPBE bands of a film, in VASP, 2 runs (9 to 19 atoms): 1,235 to 3,777 s each on 16 vCPUs (AMD EPYC).", "RPBE single point of a bulk crystal, in VASP, 2 runs (1 to 2 atoms): 26 to 37 s each on 16 vCPUs (AMD EPYC).", "r²SCAN relaxation of a molecule, in VASP, 2 runs (2 atoms): 26 to 31 s each on 16 vCPUs (AMD EPYC).", "r²SCAN single point of a molecule, in VASP (2 atoms): 12 s on 16 vCPUs (AMD EPYC).", "PBEsol single point of a film, in VASP (9 atoms): 58 s on 16 vCPUs (AMD EPYC).", "PBEsol relaxation of a molecule, in VASP, 2 runs (2 atoms): 6 to 11 s each on 16 vCPUs (AMD EPYC, Intel Xeon).", "PBEsol single point of a molecule, in VASP (2 atoms): 7 s on 16 vCPUs (AMD EPYC).", "RPBE single point of a film, in VASP (9 atoms): 66 s on 16 vCPUs (AMD EPYC).", "RPBE relaxation of a molecule, in VASP, 2 runs (2 atoms): 6 to 25 s each on 16 vCPUs (AMD EPYC).", "RPBE single point of a molecule, in VASP (2 atoms): 8 s on 16 vCPUs (AMD EPYC)."]}